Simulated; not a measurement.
{"formula": "PrRhSn", "space_group": "P-62m", "property": "relaxed structure and formation energy", "method": {"name": "r²SCAN", "program": "our DFT code", "known_error": "On compounds of trivalent lanthanides with 4f in the core in our tests, it missed measured volumes by 1.5% and five formation enthalpies by 0.1 eV per atom on average. Its competing phases and elements may have used one too. Put on one zero, their energies agreed within 0.13 meV per atom in nine of ten, but about one magnetic run in fifty ended in another state."}, "notes": ["A learned potential took the relaxation's first steps, and DFT finished it. No distortion of lower symmetry was looked for, except any that an order of spins or orbitals brings, so the crystal may be unstable against one.", "The values with spin–orbit coupling rest on a further run, with no atom moved. All the others leave it out. The coupling's change in the states at the Fermi level is from a coarse mesh of k-points, which in our tests left it up to 0.06 per eV per atom off.", "The hull is built from a list of measured and predicted phases of these elements, in the same method. Most of those were relaxed by a learned potential and then loosely by DFT, which in a few left the potential's cell as it was.", "The states at the Fermi level are averaged over about 0.1 eV.", "A label such as Rh1 counts that element's sites, in the structure's order.", "The formation energy is relative to double hcp Pr, fcc Rh and grey Sn.", "Pr is calculated as trivalent, with its 4f electrons held in the core, so their moment and levels are left out. Its PAW file is pslibrary's, regenerated with an added f projector that was set by agreement with VASP.", "Holding 4f in the core leaves false steps in formation energy from one lanthanide to the next. The energy above the hull mostly cancels these steps. r²SCAN puts grey tin, the reference for Sn, about 0.1 eV per atom too far below white tin, the metal (against the real difference in Mehl et al., arXiv:2010.07168). So a metal's formation energy can be about 0.1 eV too high for each Sn atom, as our fit to measured intermetallics also finds, with a wide scatter. That changes its energy above the hull only where elemental Sn is a competing phase. A frozen 4f shell overstates the lanthanides' contraction. In our r²SCAN tests against measured cells, insulators' volumes were typically 2% too large with Pr or Nd and 1 to 2% too small with Dy to Tm, against 0.5% too large with Y, La or Lu.", "Its values with spin–orbit coupling are our DFT code's without it, plus the changes that VASP finds in r²SCAN, since our DFT code can't add it with our PAW files that hold 4f electrons in the core."], "caution": "Some of these results are doubtful; see the notes after them.", "values": {"formation_energy_eV_per_atom": -0.888, "energy_above_hull_meV_per_atom": 0, "band_gap_eV": 0.0, "states_at_fermi_level_per_eV_per_atom": 0.79, "unenhanced_sommerfeld_coefficient_mJ_per_K2_per_mol_of_atoms": 1.85, "density_g_per_cm3": 8.89, "volume_Å3_per_atom": 22.57, "magnetic_order_without_4f_moments": "none", "formation_energy_with_spin_orbit_eV_per_atom": -0.886, "band_gap_with_spin_orbit_eV": 0.0, "states_at_fermi_level_with_spin_orbit_per_eV_per_atom": 0.78, "dimensions_of_bonding": 3, "is_polar": false, "nearest_neighbours_Å": {"Rh–Sn": 2.8, "Pr–Rh": 3.08}, "neighbours": {"Pr": "5 Rh (4 at 3.08 and 1 at 3.10 Å), 6 Sn (2 at 3.29 and 4 at 3.42 Å) and 4 Pr at 3.90 Å", "Rh1": "6 Sn at 2.80 Å and 3 Pr at 3.10 Å", "Rh2": "3 Sn at 2.87 Å and 6 Pr at 3.08 Å", "Sn": "4 Rh (2 at 2.80 and 2 at 2.87 Å), 2 Sn at 3.20 Å and 6 Pr (2 at 3.29 and 4 at 3.42 Å)"}, "lowest_mixture_of_other_formulas": [{"formula": "Pr3Rh2Sn2", "space_group": "Pbcm", "share_of_atoms": 0.583, "formation_energy_eV_per_atom": -0.865, "structure_is_from": "Alexandria"}, {"formula": "PrRh2Sn2", "space_group": "P4/nmm", "share_of_atoms": 0.417, "formation_energy_eV_per_atom": -0.778, "structure_is_from": "OQMD"}], "energy_above_that_mixture_meV_per_atom": -60}, "structure": {"cell": {"a": 7.477, "c": 4.196}, "sites": [["Pr", "3f", 0.4146, 0, 0], ["Rh", "1a", 0, 0, 0], ["Rh", "2d", "1/3", "2/3", 0.5], ["Sn", "3g", 0.7527, 0, 0.5]], "relaxed_in": "r²SCAN", "before_relaxation": {"source": "a calculated one from the Materials Project", "space_group": "P-62m", "cell": {"a": 7.471, "c": 4.202}, "sites": [["Pr", "3f", 0.4146, 0, 0], ["Rh", "1a", 0, 0, 0], ["Rh", "2d", "1/3", "2/3", 0.5], ["Sn", "3g", 0.7521, 0, 0.5]]}}, "notes_on_the_results": {"notes": ["Learned potentials relaxed some other structures of this formula and put them higher, and DFT didn't calculate them, so one may still be lower. The nearest is in space group Pnma, and is estimated to lie about 10 meV per atom higher.", "The relaxed crystal is itself among the listed phases, one from the Materials Project, and the Materials Project or the COD lists a sample in its space group.", "No lower state came from starting with parallel or opposed spins."]}, "run_times": {"relaxation_and_ground_state": ["The learned potential PET-OMat, first guess at the structure, which DFT may not use (9 atoms): 9 s on 4 vCPUs (AMD EPYC).", "Our DFT code, r²SCAN single point, 10 runs (9 atoms): from 11 s (324 k-points, light settings) to 30 s (588 k-points) on 4 vCPUs (AMD EPYC), summing to 3.3 min.", "Our DFT code, r²SCAN single point, 3 runs (18 atoms, spin-polarised, light settings): from 18 s (5×5×5 k-mesh) to 34 s (162 k-points) on 16 vCPUs (AMD EPYC), summing to 71 s.", "Our DFT code, r²SCAN relaxation (9 atoms, 225 k-points, 5 steps): 32 s on 4 vCPUs (AMD EPYC).", "Our DFT code, r²SCAN single point with band energies (9 atoms, 270 k-points, bands at 120 k-points): 11 s on 16 vCPUs (AMD EPYC)."]}}